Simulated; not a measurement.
{"formula": "CsHg3Br7", "space_group": "C2/m", "property": "effective masses", "method": {"name": "r²SCAN+rVV10 without spin–orbit coupling or phonons, as the bare bands' conductivity masses, averaged over each edge's carriers at 300 K", "program": "The DFT code and BoltzTraP2 26.3.1", "known_error": "In our tests against HSE06 with spin–orbit coupling, r²SCAN's mean masses were 8% off for the electrons of 12 semiconductors and 13% off for the holes of nine, which were mostly too light."}, "notes": ["A carrier's mass is the harmonic mean over directions.", "The distance to the next band is the least at one k-point, among the states within 0.1 eV of the edge.", "Spin–orbit coupling on its heavy atoms can change the masses markedly.", "Coordinates of k are in the reciprocal axes of the conventional cell.", "The remaining notes are on the crystal's structure and ground state.", "The gap of a halide in r²SCAN+rVV10 is typically 25 to 35% too narrow, by our tests."], "caution": "The crystal's structure or ground state is in some doubt; see the notes after the results.", "structure": {"cell": {"a": 9.258, "b": 11.237, "c": 6.863, "beta": 93.03}, "sites": [["Cs", "2a", 0, 0, 0], ["Hg", "2b", 0, 0.5, 0], ["Hg", "4h", 0, 0.2658, 0.5], ["Br", "2c", 0, 0, 0.5], ["Br", "4i", 0.3462, 0, 0.2839], ["Br", "8j", 0.1667, 0.2885, 0.2261]], "relaxed_in": "r²SCAN+rVV10", "starting_structure": "a calculated one from the Alexandria database"}, "values": {"electron_mass_mₑ": 0.42, "electron_masses_by_direction_mₑ": {"at 15° from [10−1]": 0.23, "along b": 0.61, "at 2° from [101]": 0.88}, "electron_density_of_states_mass_mₑ": 0.48, "effective_density_of_conduction_states_at_300_K_per_cm3": 8.4e+18, "conduction_bottom_at": "Γ", "distance_to_the_next_conduction_band_eV": 1.13, "hole_mass_mₑ": 2.3, "hole_masses_by_direction_mₑ": {"along b": 1.6, "at 7° from [10−1]": 1.8, "at 24° from [101]": 8.8}, "hole_density_of_states_mass_mₑ": 5.2, "effective_density_of_valence_states_at_300_K_per_cm3": 3e+20, "valence_top_at": "zone-boundary point k = (0.5, 0.5, 0)", "distance_to_the_next_valence_band_eV": 0.04}, "ground_state": {"method": "r²SCAN+rVV10", "program": "dft", "energy_above_hull_meV_per_atom": 23, "magnetic_order": "none"}, "notes_on_the_results": {"notes": ["The remaining notes are on the crystal's structure and ground state.", "The crystal's relaxation moved far from the starting structure.", "The crystal's strongest bonds, judged by their lengths, formed layers before its relaxation, and now form a three-dimensional network."]}, "run_times": {"this_property": ["r²SCAN+rVV10 single point with band energies, 6 runs (11 atoms, 24 k-points): from 6 s (bands at 48 k-points) to 34 s (bands at 320 k-points) on 16 vCPUs (Intel Xeon), summing to 2.0 min.", "BoltzTraP2, band interpolation and Boltzmann transport (11 atoms, 6 bands, 806 irreducible k-points): 32 s on 4 vCPUs (AMD EPYC).", "Together these used 35 vCPU-minutes."]}}